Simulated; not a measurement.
{"formula": "K3DyBi2Se6", "space_group": "C2/m", "property": "effective masses", "method": {"name": "r²SCAN+rVV10 without spin–orbit coupling or phonons, as the bare bands' conductivity masses, averaged over each edge's carriers at 300 K", "program": "Our DFT code and BoltzTraP2 26.3.1", "known_error": "Without spin–orbit coupling, masses in compounds of Tl, Pb, Bi, Po or At can be far off, and in our tests on two lead chalcogenides were about four times the measured ones or more."}, "notes": ["A carrier's mass is the harmonic mean over directions.", "The distance to the next band is the least at one k-point, among the states within 0.1 eV of the edge.", "Spin–orbit coupling on its heavy atoms can change the masses markedly.", "Real 4f levels, which are left out, can lie within the gap, and then take the place of a band edge.", "Values are capped at 50 mₑ. A heavier mass is only rough, and the interpolation's noise can make it far too light.", "Coordinates of k are in the reciprocal axes of the conventional cell.", "The remaining notes are on the crystal's structure and ground state.", "Dy is calculated as trivalent, with its 4f electrons held in the core, so their moment and levels are left out. Its PAW file is pslibrary's, regenerated with an added f projector that was set by agreement with VASP.", "Without spin–orbit coupling, the gap in r²SCAN+rVV10 of a compound of Pb, Bi or Po can be far wider than the real one, as it is in PbTe and Bi₂Te₃.", "With spin–orbit coupling a gap in r²SCAN+rVV10 is usually too narrow, so it needn't be nearer the real one than the gap without.", "The ground state's values with spin–orbit coupling are our DFT code's without it, plus the changes that VASP finds in r²SCAN, since our DFT code can't add it with our PAW files that hold 4f electrons in the core."], "caution": "The crystal's structure or ground state is in some doubt; see the notes after the results.", "structure": {"cell": {"a": 7.341, "b": 12.713, "c": 7.959, "beta": 107.89}, "sites": [["K", "2a", 0, 0, 0], ["K", "4g", 0, 0.3302, 0], ["Dy", "2d", 0, 0.5, 0.5], ["Bi", "4h", 0, 0.1663, 0.5], ["Se", "4i", 0.2451, 0, 0.7132], ["Se", "8j", 0.2337, 0.337, 0.712]], "relaxed_in": "r²SCAN+rVV10", "starting_structure": "a calculated one from the Alexandria database"}, "values": {"electron_mass_mₑ": 0.52, "electron_masses_by_direction_mₑ": {"along a": 0.35, "along b": 0.36, "normal to the ab plane": 8.7}, "electron_density_of_states_mass_mₑ": 0.91, "effective_density_of_conduction_states_at_300_K_per_cm3": 2.2e+19, "conduction_bottom_at": "zone-boundary point k = (0, 0, 0.5)", "distance_to_the_next_conduction_band_eV": 0.84, "hole_mass_mₑ": 0.87, "hole_masses_by_direction_mₑ": {"along b": 0.57, "along a": 0.6, "normal to the ab plane": "over 50"}, "hole_density_of_states_mass_mₑ": 5.6, "effective_density_of_valence_states_at_300_K_per_cm3": 3.4e+20, "valence_top_at": "zone-boundary point k = (0.5, 0.5, 0)", "distance_to_the_next_valence_band_eV": 0.2}, "ground_state": {"method": "r²SCAN+rVV10", "program": "our DFT code", "energy_above_hull_meV_per_atom": 0, "magnetic_order_without_4f_moments": "none"}, "notes_on_the_results": {"notes": ["Holes, whose edge lies at the zone-boundary point k = (0.5, 0.5, 0): 0.57 mₑ along b, 0.60 along a and 63 normal to the ab plane, with a harmonic mean of 0.87. Their density-of-states mass, with all bands and valleys, is 5.65 mₑ. At the edge's own wavevector, the next band lies 0.63 eV lower. Among the states within 0.1 eV of the edge, that vertical distance falls to about 0.20 eV.", "The remaining notes are on the crystal's structure and ground state.", "The ground state's band edges weren't searched for again with spin–orbit coupling, so its gap with that may be too wide."]}, "run_times": {"this_property": ["Our DFT code, r²SCAN+rVV10 single point with band energies, 6 runs (12 atoms, 3×3×3 k-mesh): from 9 s (bands at 53 k-points) to 35 s (bands at 320 k-points) on 16 vCPUs (Intel Xeon), summing to 2.4 min.", "BoltzTraP2, band interpolation and Boltzmann transport (12 atoms, 3 bands, 779 irreducible k-points): 27 s on 4 vCPUs (AMD EPYC).", "Together these used 40 vCPU-minutes."]}}